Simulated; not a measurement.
{"material": "amorphous Si₃₂Ge₂₉Se₃₉", "nominal_atomic_percent": {"Ge": 29.0, "Se": 39.0, "Si": 32.0}, "how_its_cells_were_made": "A learned potential (a NEP) cooled 6 melts of about 100 atoms (starting temperature 1200 K) at 0.7 K/ps, under 0.3 GPa, and another, PET-MAD, annealed them. VASP, in r²SCAN+rVV10 without spin, then relaxed each glass's atoms and volume at 0 K. The melts were cooled under a load, which was chosen to bring six trial glasses near their measured densities. So fast a quench leaves more disorder than a real glass has, and the composition may really crystallise or unmix.", "cell": "Number 3 of 6. One cell's values scatter about the glass's.", "atoms_in_the_cell": {"Ge": 29, "Se": 39, "Si": 32}, "structure": {"method": "A learned potential's quench, last relaxed in r²SCAN+rVV10 by our DFT code.", "cubic_cell_side_angstrom": 13.583, "positions_angstrom": {"Ge": [[2.84, 1.7, 10.28], [2.83, 5.11, 8.76], [3.62, 0.06, 13.02], [11.05, 11.37, 1.18], [8.47, 6.83, 2.49], [4.01, 3.01, 8.55], [12.27, 7.04, 11.45], [8.39, 6.36, 6.9], [10.22, 11.04, 7.72], [9.84, 9.95, 11.62], [5.36, 6.91, 4.94], [2.34, 4.68, 5.12], [12.42, 0.61, 9.06], [3.26, 2.66, 6.24], [6.11, 4.29, 8.72], [7.99, 11.24, 1.6], [3.7, 5.83, 3.43], [7.77, 7.63, 4.79], [10.88, 10.12, 5.49], [2.16, 6.4, 6.82], [11.39, 6.34, 6.75], [9.23, 10.99, 3.82], [4.06, 9.58, 10.25], [6.23, 13.47, 5.9], [7.42, 8.15, 8.44], [10.46, 1.74, 7.76], [4.4, 1.28, 4.54], [8.48, 13.08, 4.86], [8.21, 4.81, 10.25]], "Se": [[7.39, 9.95, 5.08], [11.02, 7.88, 4.8], [10.39, 4.51, 9.25], [1.41, 12.66, 12.91], [5.64, 2.87, 3.19], [5.22, 12.68, 0.92], [11.87, 12.99, 2.85], [7.11, 1.85, 7.14], [1.15, 5.04, 10.37], [8.71, 1.46, 3.56], [6.37, 1.09, 11.03], [6.29, 5.02, 6.34], [10.87, 8.33, 8.43], [4.76, 9.61, 2.7], [6.72, 6.41, 0.87], [11.0, 2.56, 1.0], [13.06, 11.07, 5.51], [2.52, 0.6, 3.16], [4.79, 6.14, 9.88], [12.22, 2.77, 4.57], [7.81, 10.96, 10.81], [1.82, 7.31, 3.02], [3.26, 7.46, 13.08], [1.04, 1.94, 6.79], [10.19, 7.89, 1.28], [12.89, 5.44, 2.47], [11.68, 11.43, 11.52], [12.13, 4.96, 12.59], [8.75, 3.52, 12.17], [9.4, 0.6, 9.73], [1.08, 10.79, 2.46], [9.22, 4.79, 3.54], [12.24, 1.67, 11.29], [0.95, 2.61, 0.23], [4.51, 3.91, 13.34], [10.35, 13.22, 6.37], [9.3, 13.02, 0.35], [13.07, 8.19, 13.41], [2.88, 12.06, 5.99]], "Si": [[4.9, 9.01, 12.51], [7.94, 10.51, 8.5], [3.96, 3.88, 2.01], [10.21, 7.84, 10.56], [0.49, 3.9, 3.74], [3.95, 8.0, 6.56], [1.94, 2.66, 2.3], [0.44, 7.15, 9.75], [0.63, 10.69, 8.88], [2.04, 10.76, 0.38], [11.23, 3.94, 2.85], [7.08, 8.0, 12.79], [0.02, 7.28, 7.41], [1.23, 0.77, 8.73], [10.9, 3.55, 11.27], [1.65, 9.14, 10.36], [2.59, 9.4, 3.46], [7.97, 7.2, 10.66], [2.27, 12.26, 8.23], [5.06, 8.12, 8.64], [2.93, 2.36, 12.71], [2.61, 9.77, 5.79], [6.28, 12.16, 8.02], [8.82, 9.38, 0.15], [0.53, 9.52, 6.87], [4.39, 13.55, 10.81], [12.08, 11.75, 9.25], [7.29, 0.48, 9.0], [1.49, 8.93, 12.66], [4.36, 10.58, 0.64], [10.22, 0.72, 2.07], [4.31, 11.78, 9.3]]}}, "density": {"method": "The volume that VASP's r²SCAN+rVV10 gave after the learned potential's quench.", "known_error": "It was about 4% under the measured density in 32 chalcogenide glasses and films.", "g_per_cm3": 4.03}, "thermal_conductivity": {"method": "Calculated by the harmonic theory of Allen and Feldman, in r²SCAN+rVV10 without spin, by our plane-wave PAW DFT code. That relaxed the cell's atoms again at its volume, to 0.003 eV/Å, and found its force constants by perturbation theory, at 300 eV and Γ. They were interpolated to 4×4×4 wavevectors, with the long-ranged forces of the Born charges. A mode's diffusivity sums its couplings to the others by the heat flux, and we gave that sum's delta function a Gaussian's standard deviation of 0.58 meV, which is four spacings of the lower half of the modes. The modes have Bose–Einstein statistics, and the structure is frozen at every temperature. Anharmonicity, the long free paths of sound waves, any electrons' heat and a film's interfaces are left out.", "known_error": "It usually reads low, and it failed its check on changes. For about 35 chalcogenide glasses and films at room temperature, it gave a median of about 0.75 of the measured value, and 0.6 to 1.15 for eight in ten. Most bulk selenides read about 0.7, as did Ge₂Sb₂Te₅, the best-measured film, while one laboratory's films and two Te-rich glasses mostly read high. It followed the changes among bulk Ge–Ga–Se glasses, but among like tellurides it did worse than assuming none. Other temperatures are unchecked, and many such glasses soften or crystallise below 600 K.", "at_300_k_w_per_m_k": 0.22, "along_x_y_and_z_at_300_k_w_per_m_k": [0.238, 0.216, 0.205], "by_temperature_w_per_m_k": {"100 K": 0.183, "150 K": 0.203, "200 K": 0.212, "250 K": 0.217, "300 K": 0.22, "400 K": 0.223, "500 K": 0.225, "600 K": 0.225}}, "dielectric_response": {"method": "Perturbation theory in r²SCAN+rVV10 by our DFT code, on one shifted k-point, with the ions' part from the harmonic modes at Γ. One soft mode can dominate that part in a cell.", "known_error": "These weren't checked against measurements, and defect levels in a quenched cell's gap can inflate them. In 99 chalcogenide cells the electronic constant was a median 6% above that of a method in VASP, and the static one 9%. In this cell, the program warned that the k-points may be too few for this response.", "electronic_dielectric_constant": 10.4, "static_dielectric_constant": 13.8, "mean_born_charges_e": {"Ge": 1.11, "Se": -1.66, "Si": 1.02}}, "run_times": ["r²SCAN+rVV10 relaxation, perturbation theory with a field and Allen–Feldman sums in our DFT code (100 atoms): 749 s on 16 vCPUs (AMD EPYC)."]}